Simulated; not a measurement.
{"formula": "SmCdTl", "space_group": "P6_3/mmc", "property": "orbital make-up of the electronic states", "method": {"name": "r²SCAN, with Löwdin's projections of the states", "program": "our DFT code", "known_error": "In our tests on 61 crystals, our DFT code and VASP agreed within 0.05 eV on a centre and 1 point on a share nine times in ten, but another choice of orbitals often changes a share by 10 to 60% of itself, and typically moves a centre by 0.1 eV, or by 0.3 for an early metal's d and 0.7 for a metal's p."}, "notes": ["Our DFT code projects the states on free atoms' orbitals, made orthogonal by Löwdin's method, and our own script averages over energy, so counts and shares are approximate.", "A shell's centre is the mean energy of the middle 80% of its filled states, over all its element's atoms, and its marks are the means around their 10% and 90% points. Its count includes its share of the bonds, so a formally empty shell has one too.", "In our tests against measurement (in arXiv:1505.05245 and arXiv:2007.11150), r²SCAN put the d states of Zn and Cd 1.6 to 3.2 eV too high.", "Energies are from the Fermi level, and states are counted down to −17 eV. A shell may have gaps between its marks, so its centre is a mean and needn't be a level. Weight in a distant band can pull a mark far out, and the centre too.", "Densities of states are of both spins, and are converged to about 5%, except beside narrow peaks and in dips. Those at the Fermi level are averaged over about 0.1 eV, so beside a steep edge they take in its tail.", "The rest of the states lies in shells that aren't named, such as most elements' outer s, or in no orbital, as between the atoms. Most metals' empty p shells aren't projected on, so their neighbours' counts and shares take in part of that weight.", "The d shell of Sm is wide enough to take in part of the neighbours' states, so its weight in the filled states and at the Fermi level can be too high.", "These states are calculated without spin–orbit coupling, which would split Tl 6p.", "The remaining notes are on the crystal's structure and ground state.", "A real form can lie above another if it is made at high pressure or temperature. DFT can also misrank two forms, as r²SCAN puts rutile above anatase, and hcp Co above bcc.", "Sm is calculated as trivalent, with its 4f electrons held in the core, so their moment and levels are left out. Its PAW file is pslibrary's, regenerated with an added f projector that was set by agreement with VASP.", "The ground state's values with spin–orbit coupling are our DFT code's without it, plus the changes that VASP finds in r²SCAN, since our DFT code can't add it with our PAW files that hold 4f electrons in the core."], "caution": "The crystal's structure or ground state is in some doubt; see the notes after the results.", "values": {"filled_shells": {"Sm 5d": {"electrons_per_atom": 2.3, "centre_eV": -1.81, "lower_mark_eV": -6.5, "upper_mark_eV": -0.2}, "Cd 4d": {"electrons_per_atom": 9.9, "centre_eV": -9.18, "lower_mark_eV": -9.4, "upper_mark_eV": -9.0}, "Tl 6s": {"electrons_per_atom": 1.4, "centre_eV": -7.02, "lower_mark_eV": -9.2, "upper_mark_eV": -3.7}, "Tl 6p": {"electrons_per_atom": 2.8, "centre_eV": -1.97, "lower_mark_eV": -5.0, "upper_mark_eV": -0.4}}, "states_at_the_fermi_level_per_eV_per_atom": 0.53, "mean_states_per_eV_per_atom_in_ranges_from_the_fermi_level": {"−1.5 to 0 eV": 0.62, "−0.3 to 0 eV": 0.71, "0 to 0.3 eV": 0.39, "0 to 1.5 eV": 0.4}, "shares_at_the_fermi_level_percent": {"Sm 5d": 61, "Tl 6p": 30, "Cd 4d": 1, "Tl 6s": 1, "the rest": 7}, "states_at_the_fermi_level_per_eV_per_atom_of_its_element": {"Sm 5d": 0.97, "Cd 4d": 0.02, "Tl 6s": 0.008, "Tl 6p": 0.48}}, "structure": {"cell": {"a": 4.934, "c": 7.409}, "sites": [["Sm", "2a", 0, 0, 0], ["Cd", "2c", "1/3", "2/3", 0.25], ["Tl", "2d", "1/3", "2/3", 0.75]], "relaxed_in": "r²SCAN", "starting_structure": "a calculated one from the Materials Project"}, "ground_state": {"method": "r²SCAN", "program": "our DFT code", "energy_above_hull_meV_per_atom": 58, "magnetic_order_without_4f_moments": "antiferromagnetic"}, "notes_on_the_results": {"notes": ["Within 1.5 eV of the Fermi level the density of states, per eV and atom and averaged over about 0.1 eV, is highest (0.71) at −0.20 eV. It stays above half of that from −1.98 to +0.97 eV, which reaches beyond those 1.5 eV. Within 1.5 eV of the Fermi level it is lowest (0.31) at +1.15 eV.", "The remaining notes are on the crystal's structure and ground state.", "The crystal lies 58 meV per atom above another structure of this formula, one from OQMD in space group P6_3mc.", "Only some starts reach its moments, and DFT often gives such a metal moments that the real one lacks, so this one's may not be real."]}, "run_times": {"this_property": ["Our DFT code, r²SCAN single point with density of states (12 atoms, 140 k-points, 936-point k-mesh for the density of states, spin-polarised): 1.8 min on 16 vCPUs (AMD EPYC)."]}}